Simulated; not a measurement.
{"formula": "C4H6O2S2", "space_group": "P-1", "property": "spin–orbit splittings at the band edges", "method": {"name": "r²SCAN with spin–orbit coupling", "program": "dft", "known_error": "In our tests on 11 semiconductors with no atom heavier than tellurium, r²SCAN's split-off energies were typically 5% under the measured ones (in Carrier and Wei, arXiv:cond-mat/0403409), while its gaps are usually too narrow, and its spin splittings have had only one test against measurement (Sakano et al., arXiv:1205.3005)."}, "notes": ["The bands, and so the gap, were made self-consistent with spin–orbit coupling, with no atom moved.", "The crystal has an inversion, which with time reversal keeps every level twofold, so no band's spins are split.", "Coordinates of k are in the reciprocal axes of the conventional cell.", "The remaining notes are on the crystal's structure and ground state.", "In a crystal of molecules, the gap in r²SCAN+rVV10 was typically 35 to 45% narrower than by G₀W₀ in our tests."], "values": {"r²SCAN_gap_without_the_coupling_eV": 2.71, "r²SCAN_gap_with_the_coupling_eV": 2.71, "valence_top_at": "zone-boundary point k = (0, 0.5, 0.5)", "conduction_bottom_at": "zone-boundary point k = (0, 0, 0.5)", "valence_spin_splitting_meV": 0, "valence_spin_splitting_coefficient_α_eV_Å": 0, "conduction_spin_splitting_meV": 0, "conduction_spin_splitting_coefficient_α_eV_Å": 0}, "structure": {"cell": {"a": 5.173, "b": 5.676, "c": 10.468, "alpha": 84.91, "beta": 90.05, "gamma": 71.25}, "sites": [["C", "2i", 0.0518, 0.2211, 0.1156], ["C", "2i", 0.1043, 0.3863, 0.2109], ["C", "2i", 0.1312, 0.3708, 0.786], ["C", "2i", 0.1574, 0.2479, 0.3455], ["H", "2i", 0.0578, 0.2223, 0.7582], ["H", "2i", 0.2245, 0.356, 0.4119], ["H", "2i", 0.2164, 0.9085, 0.0443], ["H", "2i", 0.2432, 0.3144, 0.8776], ["H", "2i", 0.2907, 0.4273, 0.1821], ["H", "2i", 0.3056, 0.0608, 0.3477], ["O", "2i", 0.1614, 0.7258, 0.9489], ["O", "2i", 0.2594, 0.0164, 0.1077], ["S", "2i", 0.1656, 0.7832, 0.6036], ["S", "2i", 0.3718, 0.4075, 0.6621]], "relaxed_in": "r²SCAN+rVV10", "starting_structure": "a measured one from the Crystallography Open Database"}, "ground_state": {"method": "r²SCAN+rVV10", "program": "dft", "energy_above_hull_meV_per_atom": 133, "magnetic_order": "none"}, "notes_on_the_results": {"notes": ["Without the coupling, neither edge is a threefold level that lies clear of the other bands, so no split-off energy is given.", "The remaining notes are on the crystal's structure and ground state.", "Its volume ends 5% smaller than in the measured structure from which it began. The calculation leaves out thermal and zero-point expansion."]}, "run_times": {"this_property": ["r²SCAN single point (28 atoms, 32 k-points): 10 s on 4 vCPUs (AMD EPYC).", "r²SCAN single point (28 atoms, 140 k-points): 11 s on 16 vCPUs (AMD EPYC).", "r²SCAN single point with band energies, 3 runs (28 atoms, 32 k-points): from 6 s (bands at 15 k-points) to 12 s (bands at 131 k-points) on 16 vCPUs (AMD EPYC), summing to 26 s.", "r²SCAN+SOC single point with band energies (28 atoms, 32 k-points, with a search for the band edges over many further k-points): 14 s on 16 vCPUs (AMD EPYC).", "Together these used 14 vCPU-minutes."]}}